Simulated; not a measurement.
{"formula": "SrMg3GeN4", "space_group": "I4_1/a", "property": "relaxed structure and formation energy", "method": {"name": "r²SCAN", "program": "dft", "known_error": "On compounds other than oxides and halides in our tests, it missed measured formation enthalpies by 0.06 eV per atom and volumes by 1.6% on average. Its competing phases and elements may have used any of our builds. Put on one zero, their energies agreed within 0.13 meV per atom in nine of ten, but about one magnetic run in fifty ended in another state."}, "notes": ["A learned potential took the relaxation's first steps, and DFT finished it. No distortion of lower symmetry was looked for, except any that an order of spins or orbitals brings, so the crystal may be unstable against one.", "The hull is built from a list of measured and predicted phases of these elements, in the same method. Most of those were relaxed by a learned potential and then loosely by DFT, which in a few left the potential's cell as it was.", "A label such as Mg1 counts that element's sites, in the structure's order.", "The formation energy is relative to fcc Sr (ferromagnetic in r²SCAN, unlike the real metal; the moments lower that metal by about 8 meV per Sr atom), hcp Mg, diamond Ge and N₂ molecules.", "The gap in r²SCAN is typically 20 to 30% too narrow, by our tests."], "structure": {"origin_choice": 2, "cell": {"a": 11.748, "c": 13.62}, "sites": [["Sr", "16f", 0.2417, 0.0061, 0.3192], ["Mg", "16f", 0.0108, 0.3975, 0.8177], ["Mg", "16f", 0.0225, 0.4096, 0.5605], ["Mg", "16f", 0.0257, 0.4066, 0.0625], ["Ge", "16f", 0.0314, 0.4221, 0.3083], ["N", "16f", 0.056, 0.091, 0.4238], ["N", "16f", 0.0615, 0.0777, 0.1955], ["N", "16f", 0.0793, 0.0771, 0.6856], ["N", "16f", 0.087, 0.0839, 0.945]], "relaxed_in": "r²SCAN", "before_relaxation": {"source": "a guess, made by putting other elements into another crystal's structure, and relaxing or resizing it with learned potentials", "space_group": "I4_1/a", "origin_choice": 2, "cell": {"a": 11.755, "c": 13.625}, "sites": [["Sr", "16f", 0.2419, 0.0081, 0.321], ["Mg", "16f", 0.0106, 0.3969, 0.8175], ["Mg", "16f", 0.0231, 0.4104, 0.5606], ["Mg", "16f", 0.0261, 0.4069, 0.0626], ["Ge", "16f", 0.0318, 0.4223, 0.3082], ["N", "16f", 0.0545, 0.0922, 0.4236], ["N", "16f", 0.0616, 0.0774, 0.1958], ["N", "16f", 0.0802, 0.0765, 0.6854], ["N", "16f", 0.0864, 0.0845, 0.9451]]}}, "values": {"formation_energy_eV_per_atom": -0.9, "energy_above_hull_meV_per_atom": 0, "cohesive_energy_eV_per_atom": 4.23, "band_gap_eV": 2.79, "gap_is_direct": false, "least_direct_gap_eV": 2.91, "density_g_per_cm3": 4.09, "volume_Å3_per_atom": 13.06, "magnetic_order": "none", "dimensions_of_bonding": 3, "is_polar": false, "nearest_neighbours_Å": {"Ge–N": 1.87, "Mg–N": 2.0, "Sr–N": 2.73}, "neighbours": {"Sr": "8 N at 2.73 to 3.22 Å [SrN₈ cube; 3 more N at 3.85 to 3.90 Å]", "Mg1 and Mg3": "4 N at 2.05 to 2.21 Å [MgN₄, with angles of 86 to 123°]", "Mg2": "4 N at 2.00 to 2.18 Å [MgN₄, with angles of 87 to 121°]", "Ge": "4 N (1 at 1.87, 2 at 1.88 and 1 at 1.91 Å) [GeN₄ tetrahedron, angles 102 to 118°]", "N1": "1 Ge at 1.88 Å, 3 Mg (1 at 2.05, 1 at 2.08 and 1 at 2.18 Å) and 2 Sr at 2.79 and 3.22 Å", "N2, N3 and N4": "1 Ge at 1.87 to 1.91 Å, 3 Mg at 2.00 to 2.21 Å and 2 Sr at 2.73 to 2.95 Å"}, "shortest_distances_of_other_pairs_Å": {"Mg–Ge": 2.74, "Mg–Mg": 2.74, "Sr–Mg": 3.26, "Sr–Ge": 3.28, "Sr–Sr": 3.41}, "lowest_mixture_of_other_formulas": [{"formula": "Mg3N2", "space_group": "Ia-3", "share_of_atoms": 0.37, "formation_energy_eV_per_atom": -0.922, "structure_is_from": "the Materials Project"}, {"formula": "Sr3MgGeN4", "space_group": "Pnna", "share_of_atoms": 0.333, "formation_energy_eV_per_atom": -0.849, "structure_is_from": "the Materials Project"}, {"formula": "MgGeN2", "space_group": "Pna2_1", "share_of_atoms": 0.296, "formation_energy_eV_per_atom": -0.734, "structure_is_from": "the Materials Project"}], "energy_above_that_mixture_meV_per_atom": -58}, "notes_on_the_results": {"notes": ["Through its 8 N, Sr shares faces with 2 Sr, edges with 9 Mg and 3 Ge, and corners with 6 Mg and 2 Ge. Through their 4 N, Mg1 and Mg2 each share edges with 3 Sr, 1 Mg and 1 Ge, and corners with 2 Sr, 6 Mg (Mg–N–Mg 95 to 161°) and 2 Ge. Through its 4 N, Mg3 shares edges with 3 Sr and 2 Mg, and corners with 2 Sr, 4 Mg (Mg–N–Mg 98 to 161°) and 4 Ge. Through its 4 N, Ge shares edges with 3 Sr and 2 Mg, and corners with 2 Sr and 8 Mg.", "Learned potentials relaxed some other structures of this formula and put them higher, and DFT didn't calculate them. The nearest is in space group Cm, and is estimated to lie about 65 meV per atom higher.", "The relaxed crystal is itself among the listed phases, one built by analogy with a form of SrMg₃SiN₄.", "No moments survive from a start with parallel spins.", "The band gap is indirect, from a point near k = (0, 0, 0.83) to Γ. The least direct gap lies at Γ. Here k is in the reciprocal axes of the conventional cell."]}, "run_times": {"relaxation_and_ground_state": ["The learned potential PET-MAD, first guess at the structure, which DFT may not use (72 atoms): 13 s on 4 vCPUs (Intel Xeon).", "r²SCAN single point, 2 runs (72 atoms): 17 s (4×4×4 k-mesh) and 25 s (16 k-points, spin-polarised) on 16 vCPUs.", "r²SCAN relaxation (72 atoms, 16 k-points, 5 steps): 21 s on 16 vCPUs (Intel Xeon).", "r²SCAN single point with band energies, 3 runs (72 atoms, 16 k-points): from 11 s (bands at 6 k-points) to 31 s (bands at 15 k-points) on 16 vCPUs, summing to 63 s.", "Together these used 34 vCPU-minutes."]}}